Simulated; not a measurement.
{"formula": "Ag(C2H6N2S)(CN)", "space_group": "P-1", "property": "electric field gradients and quadrupole couplings", "method": {"name": "r²SCAN+rVV10", "program": "dft", "known_error": "In our tests on 74 crystals, 83 quadrupole couplings of various elements lay typically 10% from the measured ones, and within 25% four times in five, though small ones can be far off."}, "notes": ["The gradients are for atoms at rest. Vzz is the tensor's principal value of largest size. A coupling is the size of eQVzz/h, for the isotope's tabulated quadrupole moment Q (Stone, IAEA, INDC(NDS)-0833, 2021). A site's number counts its element's sites in the structure's order.", "Our tests had no ²H, and no ¹⁴N in a molecule. Where water or a CH₃, NH₃ or NH₄ group turns, a measured coupling is an average, and can be far smaller.", "The remaining notes are on the crystal's structure and ground state.", "r²SCAN+rVV10 puts Cu's and Ag's filled d levels too high, so such a compound's gap is typically 0.6 to 1.1 eV too narrow, and can close."], "structure": {"cell": {"a": 3.979, "b": 9.26, "c": 9.59, "alpha": 115.69, "beta": 98.68, "gamma": 94.2}, "sites": [["Ag", "2i", 0.2078, 0.1416, 0.0207], ["C", "2i", 0.1232, 0.1192, 0.2231], ["C", "2i", 0.3102, 0.5852, 0.3804], ["C", "2i", 0.4184, 0.7202, 0.217], ["N", "2i", 0.0903, 0.1186, 0.3416], ["N", "2i", 0.2546, 0.6018, 0.2357], ["N", "2i", 0.3623, 0.1614, 0.6632], ["H", "2i", 0.1526, 0.473, 0.3578], ["H", "2i", 0.0964, 0.5115, 0.1385], ["H", "2i", 0.2401, 0.6876, 0.4776], ["H", "2i", 0.2428, 0.0701, 0.6786], ["H", "2i", 0.2993, 0.1577, 0.5541], ["H", "2i", 0.5798, 0.577, 0.4156], ["S", "2i", 0.3329, 0.7119, 0.0309]], "relaxed_in": "r²SCAN+rVV10", "starting_structure": "a measured one from the Crystallography Open Database"}, "values": {"sites": {"Ag": {"Vzz_1e21_V_per_m2": -16.8, "asymmetry": 0.4}, "C1": {"Vzz_1e21_V_per_m2": -6.26, "asymmetry": 0.06}, "C2": {"Vzz_1e21_V_per_m2": 3.22, "asymmetry": 0.12}, "C3": {"Vzz_1e21_V_per_m2": 2.58, "asymmetry": 0.11}, "N1": {"Vzz_1e21_V_per_m2": -8.09, "asymmetry": 0.09, "Vzz_axis": "towards a neighbouring C", "isotope": "14N", "quadrupole_coupling_size_MHz": 4.0, "highest_NQR_line_MHz": 3.09}, "N2": {"Vzz_1e21_V_per_m2": -8.1, "asymmetry": 0.36, "Vzz_axis": "at 88° to the line to its nearest atom, an H", "isotope": "14N", "quadrupole_coupling_size_MHz": 4.01, "highest_NQR_line_MHz": 3.36}, "N3": {"Vzz_1e21_V_per_m2": -6.46, "asymmetry": 0.45, "Vzz_axis": "at 89° to the line to its nearest atom, an H", "isotope": "14N", "quadrupole_coupling_size_MHz": 3.19, "highest_NQR_line_MHz": 2.76}, "H1": {"Vzz_1e21_V_per_m2": 2.74, "asymmetry": 0.08, "isotope": "2H", "quadrupole_coupling_size_MHz": 0.19, "highest_NQR_line_MHz": 0.146}, "H2": {"Vzz_1e21_V_per_m2": 3.24, "asymmetry": 0.22, "isotope": "2H", "quadrupole_coupling_size_MHz": 0.224, "highest_NQR_line_MHz": 0.18}, "H3": {"Vzz_1e21_V_per_m2": 2.6, "asymmetry": 0.07, "isotope": "2H", "quadrupole_coupling_size_MHz": 0.18, "highest_NQR_line_MHz": 0.138}, "H4": {"Vzz_1e21_V_per_m2": 3.28, "asymmetry": 0.17, "isotope": "2H", "quadrupole_coupling_size_MHz": 0.226, "highest_NQR_line_MHz": 0.18}, "H5": {"Vzz_1e21_V_per_m2": 3.02, "asymmetry": 0.19, "isotope": "2H", "quadrupole_coupling_size_MHz": 0.209, "highest_NQR_line_MHz": 0.166}, "H6": {"Vzz_1e21_V_per_m2": 2.73, "asymmetry": 0.08, "isotope": "2H", "quadrupole_coupling_size_MHz": 0.189, "highest_NQR_line_MHz": 0.145}, "S": {"Vzz_1e21_V_per_m2": 21.0, "asymmetry": 0.29, "isotope": "33S", "quadrupole_coupling_size_MHz": 35.2, "highest_NQR_line_MHz": 17.8}}}, "ground_state": {"method": "r²SCAN+rVV10", "program": "dft", "energy_above_hull_meV_per_atom": 170, "magnetic_order": "none"}, "notes_on_the_results": {"notes": ["By Löwdin's projections, N1's p orbital along the axis of Vzz holds 1.48 electrons, and the two across it 1.18 each on average; N2's p orbital along the axis of Vzz holds 1.60 electrons, and the two across it 1.23 each on average; N3's p orbital along the axis of Vzz holds 1.62 electrons, and the two across it 1.29 each on average. These counts move charge from anions to cations, so they compare only between sites with like neighbours, and to about 0.03 electron. In our tests such counts followed large changes of a gradient, but not always those of about 10%.", "The remaining notes are on the crystal's structure and ground state.", "Its volume ends 7% smaller than in the measured structure from which it began. The calculation leaves out thermal and zero-point expansion."]}, "run_times": {"this_property": ["r²SCAN+rVV10 single point with electric field gradients (28 atoms, 160 k-points): 16 s on 16 vCPUs (AMD EPYC).", "r²SCAN+rVV10 single point (28 atoms, 160 k-points): 20 s on 16 vCPUs (AMD EPYC).", "Together these used 9.6 vCPU-minutes."]}}